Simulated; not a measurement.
{"case": "Mo in place of Ti at the interface of TiSi(101) on Si(001)", "method": "The results below are calculated by density functional theory, and not measured. Each follows the name of its functional. The learned potential PET-MAD relaxed 161 starting structures. From its lowest, r²SCAN in our DFT code (PAW, 500 eV, Gaussian smearing of 0.1 eV) relaxed 10 to 0.02 eV/Å on a shifted 3×3 k-mesh, and gave the listed sites' values on 6×6. The slab has a dipole correction. Its two ends are held, at the distance that PET-MAD's relaxation or else the clean cell gave, unless r²SCAN's stress across it was over 0.3 GPa and so reset that. HSE06, also in our DFT code, ran on the whole cell at r²SCAN's structures. Its value is its difference from r²SCAN on 4×4, added to r²SCAN's. Taking that on 3×3 instead moves the energies and shifts that are given by up to 0.01 eV. For 2 of HSE06's sites our DFT code warned that a state with a gap or unpaired electrons might lie lower, which wasn't pursued. Band edges are the bulk crystal's in the same functional, placed in the cell by the potential at its atoms. For the lower density, only each region's lowest site, and any undistorted rival of a distorted one, were relaxed again by r²SCAN in a wider cell, with spin where they had it and values on 3×3. The meshes leave a change of under about 0.03 eV between the densities unresolved. A site has spin only where a moment is given. Nothing has spin–orbit coupling.", "check_against_measurements": "This method failed its check against measurements: r²SCAN missed 14 segregation and partition energies at silicides and germanides by 0.46 eV (root mean square), against 0.28 eV for guessing zero, though nearly all of those rest on one study each and about half weren't at equilibrium. Its shifts at the lowest site missed 22 measured changes in the effective barrier, mostly at unknown densities of dopant, by 0.26 eV, against 0.29 eV for guessing no change, and had the right sign for only 11 of the 15 that were 0.1 eV or more. No measurement tested the segregation energy from the semiconductor's interior, which site is lowest, the barriers themselves, or any value in HSE06 or at the lower density.", "numerical_checks": "In 24 cases at contacts, r²SCAN single points in VASP came within 0.08 eV of our DFT code's for one segregation energy each and any shift, and a finer k-mesh moved those by up to 0.04 eV. A longer search found no lower site for that energy but for a form of Se in Si that only a dense sheet can take. A slab thinner by a fifth moved four dopants' energies at one contact by up to 0.07 eV from the semiconductor's interior and 0.13 eV from the metal's.", "limits": "This is one ordered interface at 0 K, with one dopant atom in each cell. It has no steps, dislocations, vacancies, clusters or second phases, which can dominate a real sample, and nothing tests whether so much of the dopant would dissolve.", "interface": "Calculated figures here are r²SCAN's, unless another method is named. TiSi (FeB type, space group Pnma, with a = 6.51, b = 3.63 and c = 4.99 Å before straining) is laid with its (101) face on Si(001), and its [0 1 0] direction along the semiconductor's [1 −1 0]. The semiconductor has r²SCAN's own lattice, and the contact is strained to fit it, by +6.0% along that direction and −6.1% across it. This orientation was picked because it fits a small cell, and needn't be the one in which a real film grows. The Si ends in a plane of 4 Si, with 2 bonds between those atoms. The next plane has 4 Si and 2 Ti, and the one over it 4 Si and 2 Ti. The bonds from the semiconductor to the contact, up to 1.2 times the sum of the covalent radii, are 8 Si–Ti of 2.70 to 2.83 Å and 2 Si–Si of 2.55 Å. The slab has 30 Å of the semiconductor under 13 Å of the contact. The contact's far face is held on the strained crystal's sites, and is bare. Hydrogen closes every bond of the semiconductor's far face. The learned potential PET-MAD searched over where each crystal ends and how the two lie, with single atoms of Ti and Si added or removed, and r²SCAN relaxed 10 of its lowest structures. The lowest of those was taken. Short anneals with that potential then found no lower arrangement of the same atoms. The search may have missed a lower structure, and kept only abrupt ones, so any mixing or further reaction of the two crystals is left out. The structure wasn't compared with a measured one.", "definitions": "The segregation energy is that of the cell with Mo on the lowest site found at the interface, less that with it on the lowest found in one side's interior, both in place of Ti. It is negative where the dopant prefers the interface, which reaches from about 2.7 Å under the boundary to 4.0 Å over it. The boundary is the height at which Si, below, meets TiSi. The energies in sites count from that lowest site at the interface. Every cell is neutral and has one dopant, so in an interior too the dopants form a sheet. Its carriers can pass to the other side, 1 to 2 nm away, so that reference isn't a bulk crystal's at a set Fermi level. The shift is the doped cell's barrier for electrons less the clean cell's, from the electrostatic potential at the deep atoms of each side, so that it includes any band bending in the first 1 to 2 nm. The barrier for holes changes by as much the other way. A barrier lies between the Fermi level and a band edge of bulk Si, and is negative where the Fermi level is in that band. Mo was also tried in place of Si or as an interstitial, with DFT only where the potential put that near the lowest. Sites that replace different atoms are compared at the chemical potentials that the crystals Si and TiSi set.", "dopant_density_in_1e14_per_cm2": 1.69, "segregation_energy_eV": {"from the interior of TiSi": {"r2SCAN": -0.11, "HSE06": -0.17}}, "electron_barrier_shift_eV": {"r2SCAN": -0.07, "HSE06": -0.08}, "lowest_site_at_the_interface": {"relaxed_in": "r2SCAN", "place": "the second atomic layer of TiSi", "sort": "in place of Ti", "height_over_the_boundary_A": 2.1, "neighbours": "8 Si at 2.55 to 2.76 Å and 5 Ti at 3.20 to 3.23 Å", "replaces_atom": 103}, "barriers_eV": {"r2SCAN": {"clean": {"for electrons": 0.44, "for holes": 0.34}, "doped": {"for electrons": 0.37, "for holes": 0.41}}, "HSE06": {"clean": {"for electrons": 0.6, "for holes": 0.56}, "doped": {"for electrons": 0.52, "for holes": 0.64}}}, "at_a_lower_density_in_r2SCAN": {"dopant_density_in_1e14_per_cm2": 0.84, "segregation_energy_eV": {"from the interior of TiSi": -0.14}, "electron_barrier_shift_eV": -0.04, "neighbours_at_the_interface": "8 Si at 2.55 to 2.77 Å and 5 Ti at 3.20 to 3.23 Å"}, "over_all_sorts_of_site_in_r2SCAN": {"lowest_sort": {"at the interface": "in place of Ti", "inside Si": "as an interstitial", "inside TiSi": "in place of Ti"}, "segregation_energy_eV": {"from the interior of Si": -3.18, "from the interior of TiSi": -0.11}, "electron_barrier_shift_eV": -0.07}, "sites": [{"relaxed_in": "r2SCAN", "place": "the interior of Si", "sort": "as an interstitial", "height_over_the_boundary_A": -14.3, "neighbours": "10 Si at 2.43 to 2.76 Å", "counts_as_the_interface": false, "energy_eV": {"r2SCAN": 3.18}}, {"relaxed_in": "r2SCAN", "place": "the first atomic layer of TiSi", "sort": "in place of Ti", "height_over_the_boundary_A": 0.7, "neighbours": "9 Si at 2.54 to 2.68 Å and 3 Ti at 3.26 to 3.34 Å", "replaces_atom": 101, "counts_as_the_interface": true, "energy_eV": {"r2SCAN": 0.33}, "electron_barrier_shift_eV": {"r2SCAN": -0.07}}, {"relaxed_in": "r2SCAN", "place": "the second atomic layer of TiSi", "sort": "in place of Ti", "height_over_the_boundary_A": 2.1, "neighbours": "8 Si at 2.55 to 2.76 Å and 5 Ti at 3.20 to 3.23 Å", "replaces_atom": 103, "counts_as_the_interface": true, "energy_eV": {"r2SCAN": 0.0, "HSE06": 0.0}, "electron_barrier_shift_eV": {"r2SCAN": -0.07, "HSE06": -0.08}}, {"relaxed_in": "r2SCAN", "place": "the third atomic layer of TiSi", "sort": "in place of Ti", "height_over_the_boundary_A": 3.2, "neighbours": "7 Si at 2.49 to 2.84 Å and 8 Ti at 3.12 to 3.32 Å", "replaces_atom": 102, "counts_as_the_interface": true, "energy_eV": {"r2SCAN": 0.3}, "electron_barrier_shift_eV": {"r2SCAN": -0.04}}, {"relaxed_in": "r2SCAN", "place": "the third atomic layer of TiSi", "sort": "in place of Ti", "height_over_the_boundary_A": 3.6, "neighbours": "7 Si at 2.49 to 2.68 Å and 8 Ti at 3.14 to 3.32 Å", "replaces_atom": 110, "counts_as_the_interface": true, "energy_eV": {"r2SCAN": 0.27}, "electron_barrier_shift_eV": {"r2SCAN": -0.06}}, {"relaxed_in": "r2SCAN", "place": "the interior of TiSi", "sort": "in place of Ti", "height_over_the_boundary_A": 7.1, "neighbours": "7 Si at 2.50 to 2.69 Å and 8 Ti at 3.17 to 3.39 Å", "replaces_atom": 129, "counts_as_the_interface": false, "energy_eV": {"r2SCAN": 0.17}}, {"relaxed_in": "r2SCAN", "place": "the interior of TiSi", "sort": "in place of Ti", "height_over_the_boundary_A": 8.5, "neighbours": "7 Si at 2.55 to 2.61 Å and 8 Ti at 3.16 to 3.35 Å", "replaces_atom": 130, "counts_as_the_interface": false, "energy_eV": {"r2SCAN": 0.11, "HSE06": 0.17}}], "change_in_an_electrons_potential_energy": {"about": "In r²SCAN, with the dopant on that lowest site: the median over the other atoms in slices of 4 Å, against the deep atoms of Si.", "height_over_the_boundary_A": [-30, -27, -22, -18, -14, -10, -6, -2, 2, 6, 10, 13], "eV": [0.0, 0.0, 0.0, 0.0, 0.0, 0.0, 0.0, 0.0, 0.0, 0.04, 0.06, 0.07]}, "structures": {"about": "Cartesian positions in Å, both relaxed in r²SCAN. The doped one has the lowest site at the interface, and began from PET-MAD's relaxed structure. Atoms count from 1.", "cell": [[7.6993, 0.0, 0.0], [0.0, 7.6993, 0.0], [0.0, 0.0, 58.937]], "boundary_z": 38.38, "held_atoms": [1, 2, 9, 10, 17, 18, 25, 26, 33, 34, 35, 36, 37, 38, 39, 40, 143, 144, 146, 147, 148, 149, 154, 155, 157, 158, 159, 160], "clean": ["Si 3.558 3.859 7.873", "Si 3.905 5.785 9.158", "Si 5.826 1.935 10.518", "Si 5.789 3.859 11.877", "Si 0.015 0.010 13.238", "Si 0.017 1.935 14.599", "Si 1.942 5.784 15.960", "Si 1.942 0.009 17.321", "Si 3.558 0.010 7.871", "Si 3.905 1.934 9.159", "Si 5.826 5.784 10.518", "Si 5.789 0.010 11.878", "Si 0.015 3.859 13.238", "Si 0.017 5.784 14.599", "Si 1.942 1.934 15.960", "Si 1.942 3.859 17.322", "Si 7.407 3.860 7.876", "Si 0.057 5.785 9.161", "Si 1.977 1.935 10.519", "Si 1.940 3.860 11.879", "Si 3.865 0.010 13.239", "Si 3.867 1.935 14.600", "Si 5.792 5.784 15.960", "Si 5.792 0.009 17.321", "Si 7.407 0.011 7.877", "Si 0.057 1.935 9.160", "Si 1.977 5.784 10.519", "Si 1.940 0.010 11.879", "Si 3.865 3.859 13.239", "Si 3.867 5.784 14.600", "Si 5.792 1.934 15.960", "Si 5.792 3.859 17.322", "H 2.086 3.859 7.664", "H 4.129 3.859 6.501", "H 2.086 0.010 7.659", "H 4.132 0.010 6.502", "H 0.270 3.860 6.501", "H 5.933 3.861 7.679", "H 5.932 0.012 7.684", "H 0.266 0.010 6.500", "Si 3.867 3.859 18.683", "Si 3.867 5.784 20.044", "Si 5.792 1.933 21.404", "Si 5.792 3.858 22.764", "Si 0.018 0.009 24.129", "Si 0.018 1.936 25.489", "Si 1.943 5.779 26.847", "Si 1.943 0.006 28.202", "Si 3.868 3.860 29.581", "Si 3.867 0.009 18.682", "Si 3.867 1.933 20.043", "Si 5.792 5.784 21.405", "Si 5.792 0.009 22.767", "Si 0.018 3.857 24.124", "Si 0.018 5.780 25.487", "Si 1.943 1.936 26.850", "Si 1.943 3.859 28.217", "Si 3.868 0.005 29.560", "Si 0.018 3.859 18.683", "Si 0.018 5.784 20.044", "Si 1.942 1.933 21.404", "Si 1.942 3.858 22.764", "Si 3.867 0.009 24.129", "Si 3.867 1.936 25.489", "Si 5.792 5.779 26.847", "Si 5.792 0.006 28.202", "Si 0.018 3.860 29.581", "Si 0.018 0.009 18.682", "Si 0.018 1.933 20.043", "Si 1.942 5.784 21.405", "Si 1.942 0.009 22.767", "Si 3.867 3.857 24.124", "Si 3.867 5.780 25.487", "Si 5.792 1.936 26.850", "Si 5.792 3.859 28.217", "Si 0.018 0.005 29.560", "Si 3.868 5.793 30.936", "Si 5.792 1.918 32.286", "Si 5.792 3.852 33.621", "Si 0.018 0.026 35.060", "Si 0.018 1.956 36.416", "Si 1.943 4.908 37.554", "Si 3.868 1.921 30.927", "Si 5.792 5.797 32.298", "Si 5.792 0.013 33.684", "Si 0.018 3.820 34.972", "Si 0.018 5.747 36.340", "Si 1.943 2.476 37.736", "Si 0.018 5.793 30.936", "Si 1.943 1.918 32.286", "Si 1.943 3.851 33.621", "Si 3.868 0.026 35.060", "Si 3.868 1.956 36.416", "Si 5.793 4.908 37.555", "Si 0.018 1.921 30.927", "Si 1.943 5.797 32.299", "Si 1.943 0.013 33.684", "Si 3.868 3.820 34.972", "Si 3.868 5.747 36.341", "Si 5.792 2.475 37.736", "Ti 0.018 6.099 39.031", "Ti 1.943 6.933 41.613", "Ti 1.943 2.291 40.561", "Si 0.018 0.567 40.462", "Si 1.943 4.845 40.227", "Si 1.943 0.226 38.945", "Si 0.018 3.559 39.370", "Ti 0.018 1.436 42.909", "Ti 1.943 5.262 44.535", "Ti 0.018 4.492 41.888", "Si 0.018 3.557 44.438", "Si 1.943 0.146 44.112", "Si 1.943 3.149 42.990", "Si 0.018 6.550 43.343", "Ti 3.868 6.099 39.031", "Ti 5.792 6.933 41.613", "Ti 5.793 2.291 40.560", "Si 3.868 0.567 40.462", "Si 5.793 4.845 40.227", "Si 5.792 0.225 38.945", "Si 3.868 3.559 39.371", "Ti 3.868 1.436 42.909", "Ti 5.793 5.262 44.535", "Ti 3.867 4.492 41.888", "Si 3.868 3.557 44.438", "Si 5.793 0.146 44.111", "Si 5.793 3.149 42.990", "Si 3.868 6.550 43.343", "Ti 1.943 2.208 45.552", "Ti 0.018 4.408 46.861", "Ti 0.018 7.451 45.845", "Si 1.943 6.110 46.969", "Si 0.018 1.820 47.286", "Ti 5.792 2.208 45.552", "Ti 3.868 4.408 46.861", "Ti 3.868 7.451 45.845", "Si 5.793 6.110 46.969", "Si 3.868 1.820 47.286", "Ti 1.943 5.149 49.510", "Ti 1.943 0.538 48.501", "Si 0.018 6.525 48.433", "Si 1.943 3.115 48.041", "Ti 0.018 7.388 50.852", "Ti 1.943 3.520 52.437", "Ti 0.018 2.761 49.760", "Si 0.018 1.816 52.369", "Si 1.943 6.098 52.033", "Si 1.943 1.393 50.919", "Si 0.018 4.810 51.255", "Ti 5.793 5.149 49.510", "Ti 5.793 0.538 48.501", "Si 3.868 6.525 48.433", "Si 5.793 3.115 48.040", "Ti 3.868 7.388 50.852", "Ti 5.793 3.520 52.437", "Ti 3.868 2.761 49.760", "Si 3.868 1.816 52.369", "Si 5.793 6.098 52.033", "Si 5.793 1.393 50.919", "Si 3.868 4.810 51.255"], "doped": ["Si 3.558 3.859 7.873", "Si 3.905 5.785 9.159", "Si 5.826 1.935 10.521", "Si 5.789 3.860 11.882", "Si 0.015 0.012 13.245", "Si 0.018 1.937 14.607", "Si 1.942 5.786 15.970", "Si 1.942 0.012 17.332", "Si 3.558 0.010 7.872", "Si 3.905 1.934 9.159", "Si 5.826 5.785 10.521", "Si 5.789 0.011 11.883", "Si 0.015 3.861 13.244", "Si 0.018 5.786 14.607", "Si 1.942 1.937 15.970", "Si 1.942 3.862 17.333", "Si 7.407 3.860 7.877", "Si 0.057 5.785 9.162", "Si 1.977 1.936 10.522", "Si 1.940 3.861 11.883", "Si 3.865 0.012 13.245", "Si 3.867 1.937 14.608", "Si 5.792 5.786 15.970", "Si 5.792 0.012 17.332", "Si 7.407 0.011 7.877", "Si 0.057 1.935 9.161", "Si 1.977 5.785 10.522", "Si 1.940 0.011 11.883", "Si 3.865 3.861 13.245", "Si 3.867 5.786 14.607", "Si 5.792 1.937 15.970", "Si 5.792 3.862 17.333", "H 2.086 3.859 7.665", "H 4.129 3.859 6.502", "H 2.086 0.010 7.660", "H 4.132 0.010 6.502", "H 0.270 3.860 6.502", "H 5.933 3.861 7.680", "H 5.932 0.012 7.685", "H 0.266 0.010 6.501", "Si 3.867 3.863 18.696", "Si 3.867 5.788 20.058", "Si 5.792 1.937 21.421", "Si 5.792 3.863 22.782", "Si 0.018 0.015 24.149", "Si 0.018 1.941 25.511", "Si 1.942 5.785 26.871", "Si 1.942 0.012 28.228", "Si 3.868 3.867 29.608", "Si 3.867 0.013 18.695", "Si 3.867 1.937 20.058", "Si 5.792 5.789 21.422", "Si 5.792 0.014 22.786", "Si 0.018 3.863 24.144", "Si 0.018 5.786 25.508", "Si 1.942 1.943 26.875", "Si 1.942 3.866 28.244", "Si 3.868 0.012 29.587", "Si 0.017 3.863 18.696", "Si 0.017 5.788 20.059", "Si 1.942 1.937 21.420", "Si 1.942 3.863 22.782", "Si 3.867 0.015 24.149", "Si 3.866 1.942 25.511", "Si 5.792 5.785 26.870", "Si 5.792 0.013 28.226", "Si 0.016 3.868 29.608", "Si 0.017 0.013 18.695", "Si 0.017 1.937 20.058", "Si 1.942 5.789 21.421", "Si 1.942 0.014 22.785", "Si 3.867 3.863 24.144", "Si 3.867 5.786 25.508", "Si 5.792 1.943 26.873", "Si 5.792 3.866 28.241", "Si 0.016 0.012 29.587", "Si 3.869 5.801 30.966", "Si 5.792 1.925 32.316", "Si 5.791 3.856 33.656", "Si 0.022 0.039 35.093", "Si 0.017 1.967 36.458", "Si 1.942 4.921 37.577", "Si 3.868 1.929 30.954", "Si 5.792 5.805 32.335", "Si 5.792 0.025 33.721", "Si 0.020 3.826 35.004", "Si 0.021 5.756 36.368", "Si 1.942 2.500 37.763", "Si 0.015 5.801 30.966", "Si 1.942 1.927 32.313", "Si 1.942 3.860 33.650", "Si 3.862 0.039 35.094", "Si 3.868 1.967 36.458", "Si 5.792 4.924 37.578", "Si 0.017 1.929 30.954", "Si 1.942 5.805 32.327", "Si 1.942 0.023 33.712", "Si 3.863 3.826 35.004", "Si 3.863 5.756 36.368", "Si 5.792 2.490 37.771", "Ti 0.039 6.106 39.058", "Ti 1.942 6.964 41.613", "Mo 1.943 2.307 40.516", "Si 0.026 0.588 40.467", "Si 1.942 4.843 40.248", "Si 1.942 0.220 38.960", "Si 0.006 3.566 39.380", "Ti 0.021 1.431 42.923", "Ti 1.942 5.261 44.522", "Ti 0.001 4.484 41.902", "Si 0.018 3.558 44.442", "Si 1.943 0.139 44.118", "Si 1.942 3.149 42.982", "Si 0.016 6.553 43.342", "Ti 3.845 6.106 39.058", "Ti 5.792 6.971 41.614", "Ti 5.790 2.311 40.575", "Si 3.858 0.587 40.467", "Si 5.792 4.876 40.245", "Si 5.792 0.248 38.963", "Si 3.879 3.567 39.379", "Ti 3.864 1.431 42.923", "Ti 5.792 5.259 44.520", "Ti 3.884 4.484 41.901", "Si 3.866 3.558 44.442", "Si 5.792 0.142 44.120", "Si 5.792 3.135 43.001", "Si 3.868 6.553 43.342", "Ti 1.943 2.206 45.537", "Ti 0.020 4.405 46.864", "Ti 0.017 7.444 45.846", "Si 1.943 6.106 46.962", "Si 0.019 1.816 47.285", "Ti 5.792 2.208 45.546", "Ti 3.865 4.405 46.864", "Ti 3.869 7.444 45.846", "Si 5.792 6.102 46.964", "Si 3.867 1.816 47.285", "Ti 1.943 5.145 49.508", "Ti 1.943 0.534 48.499", "Si 0.018 6.521 48.435", "Si 1.943 3.111 48.037", "Ti 0.018 7.388 50.852", "Ti 1.943 3.520 52.437", "Ti 0.018 2.757 49.758", "Si 0.018 1.816 52.369", "Si 1.943 6.098 52.034", "Si 1.943 1.393 50.920", "Si 0.018 4.810 51.255", "Ti 5.792 5.144 49.509", "Ti 5.793 0.534 48.497", "Si 3.868 6.521 48.435", "Si 5.793 3.111 48.038", "Ti 3.868 7.388 50.852", "Ti 5.793 3.520 52.437", "Ti 3.868 2.757 49.758", "Si 3.868 1.816 52.369", "Si 5.793 6.098 52.034", "Si 5.793 1.393 50.920", "Si 3.868 4.810 51.255"]}, "run_times": ["r²SCAN relaxation in our DFT code, 15 runs (160 to 320 atoms): 206 to 477 s each on 16 vCPUs (AMD EPYC).", "search of the dopant's sites with the learned potential PET-MAD (160 atoms): 445 s on 16 vCPUs (AMD EPYC).", "r²SCAN single point in our DFT code, 20 runs (2 to 320 atoms): 3 to 542 s each on 16 vCPUs (AMD EPYC).", "HSE06 single point in our DFT code, 6 runs (160 atoms): 274 to 474 s each on 32 vCPUs (AMD EPYC).", "r²SCAN band edges of a bulk crystal in our DFT code, 2 runs (2 atoms): 5 s each on 16 vCPUs (AMD EPYC).", "HSE06 band edges of a bulk crystal in our DFT code (2 atoms): 7 s on 16 vCPUs (AMD EPYC)."]}